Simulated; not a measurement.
{"formula": "MnIrZn4", "space_group": "Cmcm", "property": "plasma frequency and Fermi velocity", "method": {"name": "r²SCAN", "program": "The DFT code and BoltzTraP2 26.3.1", "known_error": "In our tests on 28 metals, its plasma frequencies missed the measured ones by 13% in the median and were mostly too high, most of all in the magnets Fe and FeSn, at 1.7 and 2.6 times the measured."}, "notes": ["BoltzTraP2 interpolated the bands from 1298 irreducible k-points. The sums over the Fermi surface are at 300 K, without spin–orbit coupling, averaged over magnetic domains. The plasma frequency is Drude's, unscreened. All electrons are taken to have one mean free path λ, which isn't calculated. Correlations that make electrons heavier are left out.", "These are the figures of the magnetic order that is given, and can change much with that order.", "The remaining notes are on the crystal's structure and ground state.", "r²SCAN can give a metal moments that are too large, or that the real one lacks, and can choose the wrong order."], "structure": {"cell": {"a": 5.349, "b": 14.614, "c": 4.228}, "sites": [["Mn", "4c", 0, 0.1204, 0.25], ["Ir", "4c", 0, 0.6296, 0.25], ["Zn", "8g", 0.2384, 0.4583, 0.25], ["Zn", "8g", 0.2478, 0.2922, 0.25]], "relaxed_in": "r²SCAN", "starting_structure": "a calculated one from the Alexandria database"}, "values": {"plasma_frequency_eV": 3.21, "rms_fermi_velocity_1e5_m_per_s": 4.77, "resistivity_times_mean_free_path_1e-16_ohm_m2": 24.6, "lowest_plasma_frequency_eV": 1.92, "highest_plasma_frequency_eV": 4.46, "resistivity_times_mean_free_path_along_best_axis_1e-16_ohm_m2": 13.1, "resistivity_times_mean_free_path_along_worst_axis_1e-16_ohm_m2": 60.6}, "ground_state": {"method": "r²SCAN", "program": "dft", "energy_above_hull_meV_per_atom": 7, "magnetic_order": "antiferromagnetic"}, "notes_on_the_results": {"notes": ["The plasma frequency is 4.46 eV along c, 2.69 along b and 1.92 along a, with a root mean square of 3.21. On their own k-mesh, these sums have 0.24 states per eV and atom at the Fermi level.", "The resistivity times λ is 13.1 × 10⁻¹⁶ Ω m² along c, 34.5 along b and 60.6 along a, with a harmonic mean of 24.6."]}, "run_times": {"this_property": ["r²SCAN single point with band energies, 10 runs (24 atoms, 280 k-points, spin-polarised): from 99 s (bands at 238 k-points) to 5.6 min (bands at 320 k-points) on 16 vCPUs, summing to 31 min.", "BoltzTraP2, band interpolation and Boltzmann transport, 4 runs (24 atoms, 18 bands): from 3 s (72 irreducible k-points) to 18 s (1,298 irreducible k-points) on 4 vCPUs, summing to 30 s.", "Together these used 8.4 vCPU-hours."]}}